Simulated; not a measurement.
{"formula": "Li8PtO6", "space_group": "R-3", "property": "large polarons", "method": {"name": "r²SCAN, by Fröhlich's model and Feynman's solution of it, from the band masses, the Born charges and the vibrations at Γ", "program": "dft", "known_error": "In our tests on six simple semiconductors and halides, the electrons' coupling lay within 20% of the value that follows from measurements in five (listed by Devreese, arXiv:cond-mat/0004497) and was half of it in CuCl (whose measured phonon we took from memory), and holes, edges of d or f bands and compounds of Pb, Bi or Po weren't tested."}, "notes": ["Spin–orbit coupling is left out. Where an edge is made of the levels of Pt, other than s levels, it can change that carrier's mass severalfold, and the other values change with the mass.", "Masses are in electron masses, at the polar phonons' energy from each band edge, and α is the Fröhlich coupling. The model leaves out short-range forces, which can trap a carrier whatever its α.", "Here k is in the reciprocal vectors of the cell that is given.", "The remaining notes are on the crystal's structure and ground state.", "In our tests on compounds of Rh, Ir, Pd, Pt or Au with oxygen or a halogen, the gap in r²SCAN was typically 30 to 50% narrower than HSE06's, which may itself be too wide."], "caution": "Some of these results are doubtful; see the notes after them.", "values": {"electron_frohlich_coupling": 4.25, "electron_polaron_binding_meV": 349, "electron_polaron_mass_m_e": 11, "hole_frohlich_coupling": 3.89, "hole_polaron_binding_meV": 317, "hole_polaron_mass_m_e": 7.6, "mean_longitudinal_polar_phonon_meV": 77}, "structure": {"cell": {"a": 5.391, "c": 14.95}, "sites": [["Li", "6c", 0, 0, 0.3424], ["Li", "18f", 0.0172, 0.3158, 0.2158], ["Pt", "3a", 0, 0, 0], ["O", "18f", 0.0122, 0.3168, 0.0803]], "relaxed_in": "r²SCAN", "starting_structure": "a calculated one from the Materials Project"}, "ground_state": {"method": "r²SCAN", "program": "dft", "energy_above_hull_meV_per_atom": 0, "magnetic_order": "none"}, "notes_on_the_results": {"notes": ["ε∞ is 3.69 and ε₀ is 9.92, and 1/ε∞ − 1/ε₀, as a mean over directions, is 0.170. The longitudinal polar modes that screen most lie between 39 and 95 meV.", "Electrons, at the zone-boundary point k = (0, 0.5, 1): the conductivity mass is 3.1, and α uses ⟨√m⟩² = 3.5. Summed over the polar modes, α is 4.25, and with a mean phonon of 77 meV the length √(ħ/2mω) is 3.8 Å. The polaron is bound by 349 meV, and its mass is 11. With the band's anisotropy, the coupling is taken to add to the polaron's mass as α = 4.73 would in a round band. By direction and band, the masses run from about 1.9 to 6.9 or more, so one mass stands for them only roughly. So heavy a carrier, with so short a length, may really be a small polaron, which this model doesn't describe.", "Holes, at the zone-boundary point k = (0, 0.5, 1): the conductivity mass is 2.6, and α uses ⟨√m⟩² = 2.9. Summed over the polar modes, α is 3.89, and with a mean phonon of 77 meV the length √(ħ/2mω) is 4.1 Å. The polaron is bound by 317 meV, and its mass is 7.6. With the band's anisotropy, the coupling is taken to add to the polaron's mass as α = 4.34 would in a round band. By direction and band, the masses run from about 1.7 to 6.9 or more, so one mass stands for them only roughly. So heavy a carrier, with so short a length, may really be a small polaron, which this model doesn't describe."]}, "run_times": {"this_property": ["r²SCAN DFPT Γ-point phonons, permittivity and Born charges with their ground state (15 atoms, 5×5×5 k-mesh, further k-points of its own for the field's response): 21 s on 16 vCPUs (AMD EPYC).", "r²SCAN single point with band energies (15 atoms, 81 k-points, bands at 189 k-points): 7 s on 16 vCPUs (AMD EPYC).", "r²SCAN single point with band energies, 3 runs (15 atoms, 81 k-points): from 6 s (bands at 10 k-points) to 6 s (bands at 19 k-points) on 4 vCPUs (AMD EPYC), summing to 18 s.", "Together these used 8.7 vCPU-minutes."]}}